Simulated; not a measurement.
{"title": "On HfF₄(100) with one added HfF₄ unit, one Hf atom takes 1 NMe₂ in exchange for the surface's halide", "sort": "ligand exchange", "process": "A model of a step in thermal atomic layer etching. Materials and reagents are varied systematically, so this pair needn't be a known or workable etch.", "surface": "HfF₄(100) with one added HfF₄ unit. The reacting atom is the added Hf. As prepared it has 6 F as neighbours, of which 2 F are terminal. But the starting surface here is a rebuilt form that a search found, 0.09 eV below the prepared one in r²SCAN+rVV10, in which the Hf atom has 6 F as neighbours.", "notation": "Each energy is that of its equation's right side less the left, so it's negative where energy is released. What isn't in square brackets is a gas. NMe₂ is dimethylamide.", "series": [{"series": "On fluorides and fluorinated surfaces, a metal atom takes 1 NMe₂ in exchange for the surface's halide", "what_changes": "the surface", "here": "HfF₄(100) with one added HfF₄ unit"}, {"series": "On surfaces of HfF₄, a metal atom takes 1 NMe₂ in exchange for the surface's halide", "what_changes": "the face or the site", "here": "HfF₄(100) with one added HfF₄ unit"}, {"series": "On HfF₄(100) with one added HfF₄ unit, one Hf atom takes 1 of an anionic ligand in exchange for the surface's halide", "what_changes": "the ligand", "here": "NMe₂"}, {"series": "On HfF₄(100) with one added HfF₄ unit, one Hf atom takes one NMe₂ after another", "what_changes": "their number", "here": 1}], "method": {"slab": "The slab was cut from the crystal, at r²SCAN+rVV10's lattice, as a stoichiometric and nonpolar one whose ending the learned potential PET-MAD chose. Both its sides were relaxed in r²SCAN+rVV10 before its lowest atoms were held. One formula unit was then put on top, in the lowest place that the potential found, as a model of a rough surface. A search with that potential then led to a lower form of its top, which DFT confirmed and relaxed. For this record DFT relaxed all but the 54 held atoms of the slab's 165 (Hf₃₃F₁₃₂), in a periodic cell of 12.51 by 12.51 Å at 104° (1.52 nm²) that is 35 Å high.", "dft": "Plane-wave PAW DFT in our DFT code, with a cutoff of 570 eV (around which the plane waves fade out), the Γ point alone, Gaussian smearing of 0.02 eV and a dipole correction. Each gas is one molecule in a box, at the same cutoff. Structures were converged on r²SCAN+rVV10's own forces, to 0.03 eV/Å unless a doubt says otherwise, by our optimiser, in which a learned potential only chooses the next point. Each energy is then a single point with a search for lower electronic states, magnetic ones included. The values in HSE06-D3(BJ), rev-vdW-DF2, RPBE and ωB97M-V are such single points on r²SCAN+rVV10's structures, and not those methods' own minima or saddles. RPBE has no dispersion term, so can put a state that dispersion binds, as it does a large adsorbed molecule, far too high.", "search": "Each changed surface was searched with the potential PET-MAD-S 1.6, learned from r²SCAN without spin, with D3(BJ) added, in 144 to 480 relaxations from random starts, short hot dynamics, ligands placed anew and hops of anions. Only forms in which every ligand is whole and bonded to the reacting atom, and no other metal atom has moved by over 1.6 Å, were counted. Those counts include a deeper search, from new starts and with more moves of anions, for the surface without its Hf atom and 4 F. The vacancy was also searched without the limit on moves, which gained 0.1 eV at most. More starts were then made from these states' forms and their relatives' (with other ligands, or more or fewer, on this slab or a like one), and most were first relaxed and ranked with a second learned potential. Such a start led DFT to the given form of [the starting surface] and [the surface with 1 NMe₂ on its Hf atom and 1 F fewer]. This record's counts and times leave out that ranking, and the starts that weren't kept. Molecules' shapes and spins were searched with the learned potential OrbMol-v2. DFT relaxed the lowest one or few of each, and its own lowest is given. A lower form may exist.", "crystal": "The bulk crystal is HfF₄ in the space group C2/c, relaxed in r²SCAN+rVV10, with a 3×3×4 mesh of k-points."}, "known_errors": ["This sort missed our check against the temperatures at which chlorosilanes and TiCl₄ begin to etch fluoride powders, which tests only an order. Over 17 cases, the energy of an atom's whole removal from one flat face in r²SCAN+rVV10 put 28 of 38 like pairs (74%) in the measured order, where the mark was 75% and chance gives 50%. Those cases rest on seven slabs, and no other ligand or sort of surface was tested.", "A search with twice the effort and another seed led DFT to a form of one of the changed surfaces over 0.1 eV lower in 11 of 46 repeated cases (by up to 1.33 eV). Those repeats were made without any deeper search. On halides, slabs with 1.5 to 2.1 times the atoms changed 12 cases' energies by 0.076 eV on average (2.1% of their mean size), and by at most 0.22. VASP, on the same structures and where it found the same total moments, changed 26 cases' energies by 0.035 eV on average (1.3% of their mean size), and by at most 0.18. A finer k-mesh changed 24 cases' energies by 0.007 eV on average (0.2% of their mean size), and by at most 0.08.", "With two or more ligands on the atom, one search alone can miss a far lower form. ", "Molecules and crystals passed our check of the changes between like cases, against measured or tabulated enthalpies, which include the vibrations that these energies lack. r²SCAN+rVV10's mean errors, with their shares of the enthalpies' mean size, were 0.17 eV (5%) for 19 sublimations of halides, 0.10 eV (9%) for 13 gaseous dimers and adducts, 0.31 eV (33%) for 9 gas reactions that each exchange two to four F for Cl (half of it from InF₃ alone) and 0.33 eV (35%) for 4 reactions that form gaseous acetylacetonates. In the first two groups its values mostly lie above the enthalpies. On r²SCAN+rVV10's structures the four shares were 4, 8, 50 and 52% in HSE06-D3(BJ); 11, 10, 39 and 46% in rev-vdW-DF2; 43, 42, 41 and 53% in RPBE; 4, 5, 35 and 24% in ωB97M-V.", "Energies are electronic ones, extrapolated to no smearing, with no zero-point, thermal or entropy terms and no spin–orbit coupling. They hold for this slab and coverage, and the slab's size wasn't varied for this case.", "These are differences between minima. No barrier was calculated, nor any decomposition of the ligands, and each gas is the one written molecule, though some would condense or form larger ones."], "values": [{"quantity": "energy to take up the last ligand from its acid", "definition": "[the starting surface] + HNMe₂ → [the surface with 1 NMe₂ on its Hf atom and 1 F fewer] + HF", "eV": {"r²SCAN+rVV10": 0.53, "HSE06-D3(BJ)": 0.25, "rev-vdW-DF2": 0.31, "RPBE": 0.22, "ωB97M-V": 0.62}, "agreement": "The 4 methods with dispersion agree on the sign, and span 0.37 eV, or 70% of r²SCAN+rVV10's value. RPBE, without dispersion, has the same sign as r²SCAN+rVV10."}, {"quantity": "energy for the atom to leave with its ligands", "definition": "[the surface with 1 NMe₂ on its Hf atom and 1 F fewer] → [the surface without its Hf atom and 4 F] + HfF₃(NMe₂)", "eV": {"r²SCAN+rVV10": 2.78, "HSE06-D3(BJ)": 2.39, "rev-vdW-DF2": 2.01, "RPBE": 0.17, "ωB97M-V": 2.75}, "agreement": "The 4 methods with dispersion agree on the sign, and span 0.77 eV, or 28% of r²SCAN+rVV10's value. RPBE, without dispersion, has the same sign as r²SCAN+rVV10."}, {"quantity": "energy for the atom to leave as its plain halide", "definition": "[the starting surface] → [the surface without its Hf atom and 4 F] + HfF₄", "eV": {"r²SCAN+rVV10": 2.21, "HSE06-D3(BJ)": 1.61, "rev-vdW-DF2": 1.27, "RPBE": -0.78, "ωB97M-V": 2.27}, "agreement": "The 4 methods with dispersion agree on the sign, and span 1.00 eV, or 45% of r²SCAN+rVV10's value. RPBE, without dispersion, has the opposite sign to r²SCAN+rVV10."}, {"quantity": "energy of the whole removal from this site", "definition": "[the starting surface] + HNMe₂ → [the surface without its Hf atom and 4 F] + HfF₃(NMe₂) + HF", "eV": {"r²SCAN+rVV10": 3.31, "HSE06-D3(BJ)": 2.65, "rev-vdW-DF2": 2.32, "RPBE": 0.39, "ωB97M-V": 3.36}, "agreement": "The 4 methods with dispersion agree on the sign, and span 1.04 eV, or 31% of r²SCAN+rVV10's value. RPBE, without dispersion, has the same sign as r²SCAN+rVV10."}, {"quantity": "energy of the whole removal from the bulk crystal", "definition": "[one Hf atom's share of the bulk crystal] + HNMe₂ → HfF₃(NMe₂) + HF", "eV": {"r²SCAN+rVV10": 3.83, "HSE06-D3(BJ)": 3.42, "rev-vdW-DF2": 3.03, "RPBE": 1.66, "ωB97M-V": 3.87}, "agreement": "The 4 methods with dispersion agree on the sign, and span 0.84 eV, or 22% of r²SCAN+rVV10's value. RPBE, without dispersion, has the same sign as r²SCAN+rVV10."}, {"quantity": "energy to take up the last ligand from another reagent", "definition": "[the starting surface] + Ga(NMe₂)₃ → [the surface with 1 NMe₂ on its Hf atom and 1 F fewer] + GaF(NMe₂)₂", "eV": {"r²SCAN+rVV10": -0.21, "HSE06-D3(BJ)": -0.43, "rev-vdW-DF2": -0.39, "RPBE": -0.69, "ωB97M-V": -0.08}, "agreement": "The 4 methods with dispersion agree on the sign, and span 0.35 eV, or 167% of r²SCAN+rVV10's value. RPBE, without dispersion, has the same sign as r²SCAN+rVV10."}, {"quantity": "energy of the whole removal from this site by that reagent", "definition": "[the starting surface] + Ga(NMe₂)₃ → [the surface without its Hf atom and 4 F] + HfF₃(NMe₂) + GaF(NMe₂)₂", "eV": {"r²SCAN+rVV10": 2.58, "HSE06-D3(BJ)": 1.96, "rev-vdW-DF2": 1.63, "RPBE": -0.52, "ωB97M-V": 2.67}, "agreement": "The 4 methods with dispersion agree on the sign, and span 1.04 eV, or 40% of r²SCAN+rVV10's value. RPBE, without dispersion, has the opposite sign to r²SCAN+rVV10."}], "notes": ["HSE06-D3(BJ), rev-vdW-DF2 and above all RPBE put the prepared surface below the rebuilt one, which shifts their values wherever only one side is rebuilt.", "With 1 NMe₂, the Hf atom has moved 2.2 Å from its place in the rebuilt surface."], "states": {"about": "All of these are r²SCAN+rVV10's, unless a key names another method. An atom's number is its place in the cell, and a bonded neighbour is any atom within about 1.3 times the sum of the covalent radii. A slab's gap and edges are those of the whole thin slab at its k-points, surface states and underside included, so they aren't the material's own. Where a molecule has no bound empty level, its LUMO is a state of its box. The dipole is the whole cell's, and is positive where its positive end is on top. Numbers differ from state to state. Positions are those of the reacting atom, its ligands and their bonded neighbours, or of the atoms around a vacancy, with the vacuum along +z.", "each": [{"state": "the starting surface", "formula": "Hf₃₃F₁₃₂", "other_starts_relaxed_by_dft_lie_higher_by_eV": [0.09], "bonded_neighbours_Å": {"Hf161": "F165 1.88, F150 1.98, F163 2.03, F162 2.05, F144 2.06, F164 2.07"}, "bonds_that_tie_it_to_the_surface_Å": {"Hf161": [1.98, 2.03, 2.05, 2.06, 2.07]}, "bader_charges_e": {"Hf161": 2.91}, "gap_eV": {"r²SCAN+rVV10": 5.83, "HSE06-D3(BJ)": 7.43}, "band_edges_from_the_vacuum_eV": {"r²SCAN+rVV10": {"highest_filled": -10.15, "lowest_empty": -4.32}, "HSE06-D3(BJ)": {"highest_filled": -11.32, "lowest_empty": -3.89}}, "dipole_e_Å": 0.37, "positions_Å": "F144 2.66 -0.51 17.29; F150 2.11 -2.61 18.68; Hf161 2.89 -0.89 19.29; F162 3.44 1.08 19.09; F163 0.98 -0.21 19.30; F164 4.79 -1.47 18.71; F165 3.14 -1.11 21.14"}, {"state": "the surface with 1 NMe₂ on its Hf atom and 1 F fewer", "formula": "Hf₃₃C₂H₆NF₁₃₁", "other_starts_relaxed_by_dft_lie_higher_by_eV": [0.34, 0.45, 0.55, 0.8], "bonded_neighbours_Å": {"Hf161": "F162 1.88, F145 1.90, F163 2.12, F150 2.13, F144 2.21, F133 2.47, N165 2.22"}, "bonds_that_tie_it_to_the_surface_Å": {"Hf161": [2.12, 2.13, 2.21, 2.47]}, "ligands'_bonds_to_metal_atoms_Å": ["NMe₂: N165–Hf24 2.18, N165–Hf161 2.22"], "rise_from_its_starting_place_Å": 0.92, "bader_charges_e": {"Hf161": 2.78, "N165": -1.29, "sum over the ligands": -0.46}, "gap_eV": {"r²SCAN+rVV10": 3.58, "HSE06-D3(BJ)": 4.74}, "band_edges_from_the_vacuum_eV": {"r²SCAN+rVV10": {"highest_filled": -8.05, "lowest_empty": -4.47}, "HSE06-D3(BJ)": {"highest_filled": -8.8, "lowest_empty": -4.06}}, "dipole_e_Å": 0.25, "positions_Å": "Hf24 3.06 2.66 17.80; F133 1.14 1.89 18.09; F144 3.43 0.87 18.71; F145 1.37 1.44 21.96; F150 1.05 -0.54 18.78; Hf161 1.81 0.84 20.22; F162 2.88 -0.54 20.91; F163 -0.27 1.09 19.89; N165 2.63 2.88 19.93; C166 3.87 3.06 20.71; C167 1.65 3.94 20.28; H168 4.63 2.33 20.42; H169 3.66 2.93 21.78; H170 4.28 4.06 20.56; H171 1.40 3.87 21.34; H172 0.72 3.80 19.71; H173 2.06 4.93 20.07"}, {"state": "HNMe₂", "formula": "C₂H₇N", "bonded_neighbours_Å": {"H1": "N2 1.01"}, "bader_charges_e": {"H1": 0.34, "N2": -1.03}}, {"state": "HF", "formula": "HF", "bonded_neighbours_Å": {"H1": "F2 0.92"}, "bader_charges_e": {"H1": 0.72, "F2": -0.72}}, {"state": "the surface without its Hf atom and 4 F", "formula": "Hf₃₂F₁₂₈", "other_starts_relaxed_by_dft_lie_higher_by_eV": [0.29], "bonded_neighbours_Å": {"F144": "Hf24 1.88", "F149": "Hf32 1.87", "F160": "Hf29 1.87", "Hf24": "F144 1.88, F145 1.91, F123 2.11, F118 2.12, F132 2.16, F117 2.19, F133 2.23", "Hf25": "F143 1.87, F133 2.01, F119 2.02, F110 2.02, F124 2.04, F116 2.11", "Hf32": "F149 1.87, F111 2.06, F138 2.06, F135 2.07, F115 2.09, F140 2.13, F137 2.18", "Hf27": "8 F at 2.06 to 2.13"}, "gap_eV": {"r²SCAN+rVV10": 6.04, "HSE06-D3(BJ)": 7.61}, "dipole_e_Å": 0.0, "positions_Å": "Hf24 2.93 2.69 17.87; Hf25 -0.49 0.46 17.83; Hf27 2.47 -0.37 15.09; Hf32 2.19 -4.04 16.97; F144 3.65 1.93 19.43; F149 2.15 -3.84 18.83; F160 5.85 -2.02 18.85"}, {"state": "HfF₃(NMe₂)", "formula": "HfC₂H₆NF₃", "bonded_neighbours_Å": {"Hf1": "F4 1.90, F3 1.90, F2 1.90, N5 1.99"}, "bader_charges_e": {"Hf1": 2.66, "F2": -0.72, "F3": -0.72, "F4": -0.71, "N5": -1.29}, "homo_lumo_gap_eV": {"r²SCAN+rVV10": 4.96, "HSE06-D3(BJ)": 5.78}, "positions_Å": "Hf1 7.86 9.25 9.48; F2 7.31 10.75 8.45; F3 6.28 8.40 10.15; F4 9.09 9.70 10.85; N5 8.76 7.96 8.26; C6 10.10 7.42 8.30; C7 7.98 7.47 7.14; H8 10.66 7.66 7.38; H9 10.09 6.33 8.41; H10 10.66 7.83 9.15; H11 8.43 7.74 6.18; H12 6.96 7.89 7.15; H13 7.88 6.38 7.17"}, {"state": "HfF₄", "formula": "HfF₄", "bonded_neighbours_Å": {"Hf1": "F5 1.89, F2 1.89, F4 1.89, F3 1.89"}, "bader_charges_e": {"Hf1": 2.78, "F5": -0.69}}, {"state": "Ga(NMe₂)₃", "formula": "GaC₆H₁₈N₃", "bonded_neighbours_Å": {"Ga1": "N11 1.81, N20 1.81, N2 1.81"}, "bader_charges_e": {"Ga1": 1.65, "N20": -1.27}}, {"state": "GaF(NMe₂)₂", "formula": "GaC₄H₁₂N₂F", "bonded_neighbours_Å": {"Ga1": "F2 1.76, N3 1.79, N12 1.79"}, "bader_charges_e": {"Ga1": 1.75, "F2": -0.75, "N12": -1.28}}]}, "run_times": ["r²SCAN+rVV10 relaxation in our DFT code, with the learned potential PET-MAD choosing the steps, 11 runs (160 to 173 atoms): 95 to 304 s each on 16 vCPUs (AMD EPYC, AMD EPYC 9755, Intel Xeon).", "r²SCAN+rVV10 single point in our DFT code, with a search for lower electronic states, 11 runs (160 to 173 atoms): 277 to 799 s each on 16 vCPUs (AMD EPYC, AMD EPYC 9755, Intel Xeon).", "search for low forms with the learned potential PET-MAD and D3(BJ), 5 runs (160 to 173 atoms): 3,204 to 6,063 s each on 16 vCPUs (AMD EPYC).", "search for low forms with the learned potential PET-MAD and D3(BJ) (165 atoms): 3,298 s on 32 vCPUs (AMD EPYC).", "rev-vdW-DF2 single point in our DFT code, with a search for lower electronic states, 4 runs (160 to 173 atoms): 113 to 257 s each on 16 vCPUs (AMD EPYC, AMD EPYC 9755, Intel Xeon).", "RPBE single point in our DFT code, with a search for lower electronic states, 4 runs (160 to 173 atoms): 76 to 244 s each on 16 vCPUs (AMD EPYC, AMD EPYC 9755).", "HSE06-D3(BJ) single point in our DFT code, with a search for lower electronic states, 2 runs (165 to 173 atoms): 26 to 34 s each on one H100.", "ωB97M-V single point in our DFT code, with a search for lower electronic states, 2 runs (165 to 173 atoms): 86 to 96 s each on one H100.", "search for a molecule's low forms with the learned potential OrbMol-v2, 6 runs (2 to 28 atoms): 16 to 105 s each on 8 vCPUs (AMD EPYC, Intel Xeon).", "r²SCAN+rVV10 relaxation of a molecule in our DFT code, with the learned potential OrbMol-v2 choosing the steps, 6 runs (2 to 28 atoms): 12 to 84 s each on 16 vCPUs (AMD EPYC).", "r²SCAN+rVV10 single point of a molecule in our DFT code, with a search for lower electronic states, 4 runs (2 to 13 atoms): 32 to 144 s each on 8 vCPUs (AMD EPYC).", "rev-vdW-DF2 single point of a molecule in our DFT code, with a search for lower electronic states, 4 runs (2 to 13 atoms): 18 to 73 s each on 8 vCPUs (AMD EPYC).", "RPBE single point of a molecule in our DFT code, with a search for lower electronic states, 4 runs (2 to 13 atoms): 9 to 48 s each on 8 vCPUs (AMD EPYC).", "HSE06-D3(BJ) single point of a molecule in our DFT code, with a search for lower electronic states, 2 runs (2 to 10 atoms): 19 to 29 s each on 8 vCPUs (AMD EPYC).", "ωB97M-V single point of a molecule in our DFT code, with a search for lower electronic states, 2 runs (2 to 10 atoms): 66 to 83 s each on 8 vCPUs (AMD EPYC).", "HSE06-D3(BJ) single point in our DFT code, with a search for lower electronic states, 2 runs (160 atoms): 26 to 27 s each on one H200.", "ωB97M-V single point in our DFT code, with a search for lower electronic states, 2 runs (160 atoms): 71 to 72 s each on one H200.", "HSE06-D3(BJ) single point of a molecule in our DFT code, with a search for lower electronic states, 4 runs (5 to 28 atoms): 11 to 15 s each on one H200.", "ωB97M-V single point of a molecule in our DFT code, with a search for lower electronic states, 3 runs (13 to 28 atoms): 17 to 29 s each on one H200.", "ωB97M-V single point of a molecule in our DFT code, with a search for lower electronic states (5 atoms): 17 s on one H100.", "r²SCAN+rVV10 single point of a molecule in our DFT code, with a search for lower electronic states, 2 runs (20 to 28 atoms): 36 to 44 s each on 16 vCPUs (AMD EPYC).", "rev-vdW-DF2 single point of a molecule in our DFT code, with a search for lower electronic states, 2 runs (20 to 28 atoms): 24 s each on 16 vCPUs (AMD EPYC).", "RPBE single point of a molecule in our DFT code, with a search for lower electronic states, 2 runs (20 to 28 atoms): 15 to 16 s each on 16 vCPUs (AMD EPYC).", "r²SCAN+rVV10 single point of the bulk crystal in our DFT code, with a search for lower electronic states (30 atoms): 32 s on 16 vCPUs (AMD EPYC).", "rev-vdW-DF2 single point of the bulk crystal in our DFT code, with a search for lower electronic states (30 atoms): 13 s on 16 vCPUs (AMD EPYC).", "RPBE single point of the bulk crystal in our DFT code, with a search for lower electronic states (30 atoms): 12 s on 16 vCPUs (AMD EPYC).", "HSE06-D3(BJ) single point of the bulk crystal in our DFT code, with a search for lower electronic states (30 atoms): 26 s on one H200.", "ωB97M-V single point of the bulk crystal in our DFT code, with a search for lower electronic states (30 atoms): 43 s on one H200."]}